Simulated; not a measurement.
{"defect": "C in place of N", "place": "in the electrode's outer plane at interface 1", "stack": "amorphous HfO₂ between TiN(001) electrodes", "series": ["The electrode's outermost N site at interface 1, in a stack of amorphous HfO₂ between TiN(001) electrodes, by what takes it", "C in place of N, in a stack of amorphous HfO₂ between TiN(001) electrodes, by its depth"], "model": "The clean cell has 289 atoms and an area of 116 Å², with sides of 10.8 and 10.8 Å. It repeats the electrode and the oxide with no vacuum, so it's a shorted capacitor with two interfaces, whose outer planes of metal are 18.8 Å apart. The electrode is 5 atomic planes of rock-salt TiN(001). It has r²SCAN's lattice. The oxide has its exact formula, with no further oxygen for the electrode. So thin a glass lies partly in layers along the electrodes. The learned potential PET-MAD melted the oxide and cooled it over 19 ps to its bulk's density, with springs that kept the electrode whole and the layers from mixing. r²SCAN took the lowest of 3 such stacks, tried 14 local disturbances on it (none of the last round lowered it by over 0.06 eV), and relaxed its atoms and period. It is one model, and a real interface has many structures. A barrier comes from a straight line through the oxide's inner potentials, extended towards the metal, though in a glass they can bend. ", "method": "Plane-wave PAW DFT, with waves that fade out about a cutoff of 510 eV and end at 561, a shifted 2×2×1 k-mesh and 0.2 eV of Gaussian smearing, extrapolated to none. The meta-GGA r²SCAN relaxed all the atoms. The screened hybrid HSE06, the meta-GGA LAK and the GGA PBEsol are single points on its structures. Each functional's last run had a search for lower electronic states, and a free spin unless a note says otherwise. A hybrid gives the oxide the widest gap of these, and is the least suited to the metal. The learned potential PET-MAD relaxed 11 starts at this site. r²SCAN relaxed 1 of the resulting forms. Before r²SCAN's lowest form was chosen, another learned potential relaxed 64 distortions of the best so far, which gave no new form to try. The lattice is the clean stack's. Every formation energy includes r²SCAN's step to a 4×4×1 mesh, which is −0.03 eV. The oxide's band edges are its bulk's in the same functional, lined up by the potential at its inner atoms. A glass's lie in the tails of its bands. The cell is neutral, so any charge on the defect comes from the electrodes, whose Fermi level sets it. Every value is for this cell's 8.6 × 10¹³ defects per cm², with no correction to a lone defect. Inside the oxide that density favours smaller charges, lowers a positive defect's levels and raises a negative one's. No value has vibrations or temperature.", "known_errors": "Against 10 measured barriers for electrons, in stacks with stoichiometric interfaces, HSE06 was 1.34 eV off on average (42% of their size), mostly too low. That failed our check, as it did no better between like cases than predicting no change. Against 8 measured barriers for electrons, in stacks with oxidised interfaces, HSE06 was 0.80 eV off on average (25% of their size), mostly too low. That failed our check, as it did no better between like cases than predicting no change. A defect's shift of the barrier had the measured sign in 9 of 9 cases in HSE06, as a median over sites, though 7 of those medians were under 0.1 eV. No formation energy or size of a shift was checked. Where this model's barriers differ from a real gate's, a defect inside the oxide can take another charge there, and its energy differs by about its charge times that. In r²SCAN, doubling the cell's area (at one k-point) lowered the formation energies of charged defects inside the oxide by 0.07 to 0.21 eV in HfO₂ (four cases, averaging 3.5% of their mean size) and by 0.4 to 0.5 eV in SiO₂ (three, 23%). It moved two in amorphous Al₂O₃ by −0.1 and +0.7 eV, the second of which had rebuilt the small cell's glass, and two at an interface by up to 0.06 eV. A harder search, from other random starts, agreed within 0.02 eV in 22 of 23 sampled cases, and lowered one O vacancy in a glass by 1.4 eV (23%). Both used only PET-MAD. Further starts from another learned potential lowered 5 of 50 cases by over 0.1 eV, by a median of 0.4 eV (19%) and up to 4.8, and the method says whether this case had those. No search annealed, so a lower form can still be missed, above all in a glass.", "conventions": "A formation energy exchanges atoms with graphite and N₂ molecules. A solid element has its r²SCAN structure and no spin. Edges and peaks count from the Fermi level, and the near atoms' places from the defect, with z rising through the oxide from interface 1 to 2. The barrier runs from the Fermi level to the oxide's conduction edge. The bands' shift fades towards a far electrode because the two are shorted. The barrier's shift follows that of the bands back to the nearer interface, and a positive one raises the electrode's effective work function.", "the_site_in_the_clean_stack_in_r²SCAN": [{"atom": "N113", "bonds_angstrom": ["Ti 2.05", "Ti 2.10", "Ti 2.10", "Ti 2.13", "Ti 2.15"], "bader_charge": -1.71}], "formation_energy_eV": {"HSE06": 1.94, "LAK": 2.12, "r²SCAN": 2.15, "PBEsol": 2.25}, "electron_barrier_of_the_clean_interface_eV": {"HSE06": 1.32, "LAK": 1.04, "r²SCAN": 1.04, "PBEsol": 0.93}, "shift_of_that_barrier_eV": {"HSE06": 0.03, "LAK": 0.04, "r²SCAN": 0.03, "PBEsol": 0.03}, "agreement_of_the_functionals": {"formation_energy": "the same sign in all, with a spread of 0.31 eV, or 15% of its mean size", "shift_of_the_barrier": "the same sign in all, with a spread of 0.01 eV"}, "relaxed_structure": {"r²SCAN": {"bonds_angstrom": {"C290": {"Ti117": 2.09, "Ti125": 2.09, "Ti95": 2.1, "Ti124": 2.1, "Ti118": 2.12}}, "largest_move_of_a_host_atom_angstrom": {"within 5 Å": 0.05, "beyond": 0.02}, "near_atoms_angstrom": {"C290": [0.0, 0.0, 0.0], "Ti117": [2.06, 0.36, -0.03], "Ti125": [-2.06, -0.33, -0.02], "Ti95": [0.0, 0.0, -2.1], "Ti124": [0.43, -2.05, -0.01], "Ti118": [-0.4, 2.08, -0.06], "N90": [0.42, -2.07, -2.07], "O150": [2.11, 0.43, 2.04], "N112": [2.46, -1.67, 0.1], "O193": [-0.39, 2.16, 2.01], "N91": [-2.08, -0.4, -2.1], "N83": [2.08, 0.42, -2.09], "N121": [-1.69, -2.46, 0.12], "N84": [-0.41, 2.09, -2.12], "N107": [1.69, 2.49, 0.05], "N114": [-2.49, 1.71, 0.1], "O144": [-2.1, -0.28, 2.2]}}}, "electrons": {"HSE06": {"oxide_edges_nearest_the_defect_in_the_clean_stack_eV": {"valence": -4.24, "conduction": 1.32}, "bader_charges": {"C290": -1.84, "Ti117": 1.93, "Ti125": 1.84, "Ti95": 1.85, "Ti124": 1.88, "Ti118": 1.89}, "their_changes_from_the_clean_stack": {"Ti117": -0.03, "Ti125": -0.03, "Ti95": -0.03, "Ti124": -0.03, "Ti118": -0.03}, "spin_on_the_near_atoms_muB": 0.0, "shift_of_the_oxide's_bands_eV_by_distance_from_that_interface": {"4 Å": 0.02, "7 Å": 0.02, "9 Å": 0.02, "12 Å": 0.02, "14 Å": 0.01}}, "LAK": {"oxide_edges_nearest_the_defect_in_the_clean_stack_eV": {"valence": -3.55, "conduction": 1.04}, "bader_charges": {"C290": -1.92, "Ti117": 1.95, "Ti125": 1.87, "Ti95": 1.88, "Ti124": 1.91, "Ti118": 1.92}, "their_changes_from_the_clean_stack": {"Ti117": -0.03, "Ti125": -0.03, "Ti95": -0.02, "Ti124": -0.02, "Ti118": -0.02}, "spin_on_the_near_atoms_muB": 0.0, "shift_of_the_oxide's_bands_eV_by_distance_from_that_interface": {"4 Å": 0.02, "7 Å": 0.03, "9 Å": 0.03, "12 Å": 0.02, "14 Å": 0.02}}, "r²SCAN": {"oxide_edges_nearest_the_defect_in_the_clean_stack_eV": {"valence": -3.4, "conduction": 1.04}, "bader_charges": {"C290": -1.8, "Ti117": 1.88, "Ti125": 1.8, "Ti95": 1.8, "Ti124": 1.84, "Ti118": 1.85}, "their_changes_from_the_clean_stack": {"Ti117": -0.03, "Ti125": -0.03, "Ti95": -0.03, "Ti124": -0.02, "Ti118": -0.03}, "spin_on_the_near_atoms_muB": 0.0, "shift_of_the_oxide's_bands_eV_by_distance_from_that_interface": {"4 Å": 0.02, "7 Å": 0.03, "9 Å": 0.03, "12 Å": 0.02, "14 Å": 0.02}}, "PBEsol": {"oxide_edges_nearest_the_defect_in_the_clean_stack_eV": {"valence": -2.97, "conduction": 0.93}, "bader_charges": {"C290": -1.66, "Ti117": 1.77, "Ti125": 1.7, "Ti95": 1.7, "Ti124": 1.74, "Ti118": 1.74}, "their_changes_from_the_clean_stack": {"Ti117": -0.04, "Ti125": -0.04, "Ti95": -0.03, "Ti124": -0.03, "Ti118": -0.03}, "spin_on_the_near_atoms_muB": 0.0, "shift_of_the_oxide's_bands_eV_by_distance_from_that_interface": {"4 Å": 0.02, "7 Å": 0.02, "9 Å": 0.02, "12 Å": 0.02, "14 Å": 0.01}}}, "run_times": ["search of the defect's forms with the learned potential PET-MAD (289 atoms): 115 s on 16 vCPUs (AMD EPYC).", "relaxation with r²SCAN, 2 runs (289 atoms): 139 to 476 s each on 16 vCPUs (AMD EPYC, Intel Xeon 6975P-C).", "single point with r²SCAN, 4 runs (289 atoms): 343 to 2,333 s each on 32 vCPUs (AMD EPYC, AMD EPYC 9755).", "relaxations with a learned potential, and not DFT (289 atoms): 9 s on one shared H100.", "single point with HSE06 (289 atoms): 304 s on one H200.", "run in the DFT code that needed a larger machine (289 atoms): 3,583 s on 60 vCPUs (Intel Xeon).", "single point with HSE06 (289 atoms): 346 s on one H100.", "single point with LAK, 2 runs (289 atoms): 721 to 2,683 s each on 32 vCPUs (AMD EPYC, Intel Xeon).", "single point with PBEsol, 2 runs (289 atoms): 436 to 1,418 s each on 32 vCPUs (AMD EPYC, AMD EPYC 9755)."]}